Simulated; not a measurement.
{"formula": "RbPt2S3", "space_group": "P-3m1", "property": "relaxed structure and formation energy", "method": {"name": "r²SCAN+rVV10", "program": "our DFT code"}, "notes": ["A learned potential took the relaxation's first steps, and DFT finished it. No distortion of lower symmetry was looked for, except any that an order of spins or orbitals brings, so the crystal may be unstable against one.", "The values with spin–orbit coupling rest on a further run, with no atom moved. All the others leave it out. In our tests on six compounds, our DFT code and VASP differed by 0.01 eV per atom on average in the coupling's effect on the formation energy.", "The hull is built from a list of measured and predicted phases of these elements, in the same method. Most of those were relaxed by a learned potential and then loosely by DFT, which in a few left the potential's cell as it was.", "In our tests the cohesive energies of 22 transition metals missed by 0.4 eV per atom on average, and a compound carries its elements' errors in proportion.", "A label such as Pt1 counts that element's sites, in the structure's order.", "The formation energy is relative to bcc Rb, fcc Pt and orthorhombic S₈.", "The gap in r²SCAN+rVV10 is typically 20 to 30% too narrow, by our tests."], "structure": {"cell": {"a": 7.069, "c": 6.64}, "sites": [["Rb", "2d", "1/3", "2/3", 0.4144], ["Pt", "1a", 0, 0, 0], ["Pt", "3e", 0.5, 0, 0], ["S", "6i", 0.1697, 0.8303, 0.8226]], "relaxed_in": "r²SCAN+rVV10", "before_relaxation": {"source": "a calculated one, made by putting other elements into a structure from the Materials Project or the Crystallography Open Database and relaxing it with the learned potential PET-OMat", "space_group": "P-3m1", "cell": {"a": 7.191, "c": 6.82}, "sites": [["Rb", "2d", "1/3", "2/3", 0.4142], ["Pt", "1a", 0, 0, 0], ["Pt", "3e", 0.5, 0, 0], ["S", "6i", 0.1703, 0.8297, 0.8316]]}}, "values": {"formation_energy_eV_per_atom": -0.789, "energy_above_hull_meV_per_atom": 0, "cohesive_energy_eV_per_atom": 4.51, "band_gap_eV": 1.53, "gap_is_direct": false, "least_direct_gap_eV": 1.59, "density_g_per_cm3": 6.61, "volume_Å3_per_atom": 23.94, "magnetic_order": "none", "formation_energy_with_spin_orbit_eV_per_atom": -0.774, "band_gap_with_spin_orbit_eV": 1.44, "least_direct_gap_with_spin_orbit_eV": 1.44, "dimensions_of_bonding": 3, "is_polar": false, "nearest_neighbours_Å": {"Pt–S": 2.34, "Rb–S": 3.37}, "neighbours": {"Rb": "9 S (3 at 3.37 and 6 at 3.87 Å) and 3 Pt at 3.43 Å [3 more S at 4.41 Å]", "Pt1": "6 S at 2.39 Å [PtS₆ octahedron, angles 82 to 98°]", "Pt2": "4 S at 2.34 Å [PtS₄ square, angles 84 to 96°]", "S": "3 Pt (2 at 2.34 and 1 at 2.39 Å) and 3 Rb (1 at 3.37 and 2 at 3.87 Å)"}, "shortest_distances_of_other_pairs_Å": {"Pt–Pt": 3.53}, "lowest_mixture_of_other_formulas": [{"formula": "Rb2PtS2", "space_group": "Immm", "share_of_atoms": 0.417, "formation_energy_eV_per_atom": -1.105, "structure_is_from": "the Materials Project"}, {"formula": "PtS", "space_group": "P4_2/mmc", "share_of_atoms": 0.333, "formation_energy_eV_per_atom": -0.518, "structure_is_from": "the Materials Project"}, {"formula": "PtS2", "space_group": "P-3m1", "share_of_atoms": 0.25, "formation_energy_eV_per_atom": -0.444, "structure_is_from": "the Materials Project"}], "energy_above_that_mixture_meV_per_atom": -45}, "notes_on_the_results": {"notes": ["Through its 6 S, Pt1 shares edges with 6 Pt. Through its 4 S, Pt2 shares edges with 2 Pt, and corners with 4 Pt (Pt–S–Pt 98°). That count leaves out Rb.", "Another structure of this formula, one built by analogy with a form of KPt₂S₃, in space group R-3m, lies 4 meV per atom below the crystal, which counts as a tie, and has nearly the same volume.", "No moments survive from a start with parallel spins.", "The band gap is indirect, from a point near k = (0.27, 0.21, 0.49) to L. At their nearest, the two edges' k-points lie 0.23 Å⁻¹ apart. The least direct gap lies at a point near k = (0.46, 0, 0.41). Here k is in the reciprocal axes of the conventional cell."], "on_the_method": {"known_error": "On compounds with a large volume per atom in our tests, it missed measured formation enthalpies by 0.06 eV per atom and volumes by 1.7% on average. Its competing phases and elements may have used any of our builds. Put on one zero, their energies agreed within 0.13 meV per atom in nine of ten, but about one magnetic run in fifty ended in another state."}}, "run_times": {"relaxation_and_ground_state": ["The learned potential PET-MAD, first guess at the structure, which DFT may not use (12 atoms): 10 s on 4 vCPUs (Intel Xeon).", "Our DFT code, r²SCAN+rVV10 single point, 3 runs (12 atoms): from 8 s (3×3×3 k-mesh) to 14 s (48 k-points, spin-polarised) on 4 vCPUs (Intel Xeon), summing to 31 s.", "Our DFT code, r²SCAN+rVV10 relaxation (12 atoms, 48 k-points, 5 steps): 10 s on 4 vCPUs (Intel Xeon).", "Our DFT code, r²SCAN+rVV10 single point with band energies (12 atoms, 48 k-points, bands at 40 k-points): 7 s on 16 vCPUs (Intel Xeon).", "Our DFT code, r²SCAN+rVV10 single point with band energies, 3 runs (12 atoms, 48 k-points): from 12 s (bands at 11 k-points) to 21 s (bands at 37 k-points) on 4 vCPUs (Intel Xeon), summing to 51 s.", "Our DFT code, r²SCAN+rVV10+SOC single point with band energies (12 atoms, 3×3×3 k-mesh, bands at 12 k-points): 7 s on 16 vCPUs (Intel Xeon).", "Together these used 11 vCPU-minutes."]}}